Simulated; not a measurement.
{"formula": "HfTi2Ni4As4", "space_group": "Pm", "property": "orbital make-up of the electronic states", "method": {"name": "r²SCAN, with Löwdin's projections of the states", "program": "our DFT code", "known_error": "In our tests on 61 crystals, our DFT code and VASP agreed within 0.05 eV on a centre and 1 point on a share nine times in ten, but another choice of orbitals often changes a share by 10 to 60% of itself, and typically moves a centre by 0.1 eV, or by 0.3 for an early metal's d and 0.7 for a metal's p."}, "notes": ["Our DFT code projects the states on free atoms' orbitals, made orthogonal by Löwdin's method, and our own script averages over energy, so counts and shares are approximate.", "A shell's centre is the mean energy of the middle 80% of its filled states, over all its element's atoms, and its marks are the means around their 10% and 90% points. Its count includes its share of the bonds, so a formally empty shell has one too.", "Energies are from the Fermi level, and states are counted down to −12 eV, or −17 for Hf 5d, Ti 3d, As 4s and As 4p. A shell may have gaps between its marks, so its centre is a mean and needn't be a level. Weight in a distant band can pull a mark far out, and the centre too.", "Densities of states are of both spins, and are converged to about 5%, except beside narrow peaks and in dips. Those at the Fermi level are averaged over about 0.1 eV, so beside a steep edge they take in its tail.", "The rest of the states lies in shells that aren't named, such as most elements' outer s, or in no orbital, as between the atoms. Most metals' empty p shells aren't projected on, so their neighbours' counts and shares take in part of that weight.", "These states are calculated without spin–orbit coupling, which would split Hf 5d."], "values": {"filled_shells": {"Hf 5d": {"electrons_per_atom": 3.3, "centre_eV": -3.38, "lower_mark_eV": null, "upper_mark_eV": -0.7}, "Ti 3d": {"electrons_per_atom": 3.0, "centre_eV": -2.35, "lower_mark_eV": -6.3, "upper_mark_eV": -0.5}, "Ni 3d": {"electrons_per_atom": 8.9, "centre_eV": -2.37, "lower_mark_eV": -4.3, "upper_mark_eV": -1.0}, "As 4s": {"electrons_per_atom": 1.6, "centre_eV": -12.32, "lower_mark_eV": -13.3, "upper_mark_eV": -8.4}, "As 4p": {"electrons_per_atom": 3.8, "centre_eV": -4.53, "lower_mark_eV": -6.6, "upper_mark_eV": -1.6}}, "states_at_the_fermi_level_per_eV_per_atom": 0.18, "mean_states_per_eV_per_atom_in_ranges_from_the_fermi_level": {"−1.5 to 0 eV": 0.67, "−0.3 to 0 eV": 0.19, "0 to 0.3 eV": 0.6, "0 to 1.5 eV": 0.68}, "shares_at_the_fermi_level_percent": {"Ti 3d": 42, "Ni 3d": 32, "As 4p": 12, "Hf 5d": 9, "As 4s": 1, "the rest": 4}, "states_at_the_fermi_level_per_eV_per_atom_of_its_element": {"Hf 5d": 0.19, "Ti 3d": 0.41, "Ni 3d": 0.16, "As 4s": 0.004, "As 4p": 0.059}}, "structure": {"cell": {"a": 6.246, "b": 3.7, "c": 7.087, "beta": 90.41}, "sites": [["Hf", "1a", 0, 0, 0], ["Ti", "1a", 0.4944, 0, 0.1355], ["Ti", "1b", 0.9365, 0.5, 0.6258], ["Ni", "1a", 0.0861, 0, 0.376], ["Ni", "1a", 0.6043, 0, 0.7534], ["Ni", "1b", 0.3156, 0.5, 0.8752], ["Ni", "1b", 0.8345, 0.5, 0.2565], ["As", "1a", 0.2326, 0, 0.6783], ["As", "1a", 0.7012, 0, 0.438], ["As", "1b", 0.2261, 0.5, 0.215], ["As", "1b", 0.696, 0.5, 0.9372]], "relaxed_in": "r²SCAN", "starting_structure": "a calculated one from the Open Quantum Materials Database"}, "ground_state": {"method": "r²SCAN", "program": "our DFT code", "energy_above_hull_meV_per_atom": 11, "magnetic_order": "none"}, "notes_on_the_results": {"notes": ["Part of Hf 5d lies far down, among the s bands, which pull its lower mark down to −8.9 eV, so that isn't given as a value.", "Within 1.5 eV of the Fermi level the density of states, per eV and atom and averaged over about 0.1 eV, is highest (1.10) at −0.65 eV. Within 1.5 eV of the Fermi level it is lowest (0.17) at −0.05 eV.", "The remaining notes are on the crystal's structure and ground state.", "The crystal lies 11 meV per atom above another structure of this formula, one from OQMD in space group Pm too but with its atoms arranged differently."]}, "run_times": {"this_property": ["Our DFT code, r²SCAN single point with density of states (11 atoms, 300 k-points, 1,980-point k-mesh for the density of states): 1.9 min on 16 vCPUs (AMD EPYC)."]}}